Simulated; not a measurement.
{"formula": "SmPd3S4", "space_group": "Pm-3n", "property": "electric field gradients and quadrupole couplings", "method": {"name": "r²SCAN", "program": "our DFT code", "known_error": "In our tests on 74 crystals, 83 quadrupole couplings of various elements lay typically 10% from the measured ones, and within 25% four times in five, though small ones can be far off."}, "notes": ["The gradients are for atoms at rest. Vzz is the tensor's principal value of largest size. A coupling is the size of eQVzz/h, for the isotope's tabulated quadrupole moment Q (Stone, IAEA, INDC(NDS)-0833, 2021).", "In our tests on five metals of lanthanides with 4f in the core, each relaxed in both codes, our DFT code's and VASP's gradients at atoms other than the lanthanide and Pt differed by up to a quarter, and small ones and their asymmetries by more.", "Any hyperfine field from the 4f moments of Sm is left out.", "The remaining notes are on the crystal's structure and ground state.", "Sm is calculated as trivalent, with its 4f electrons held in the core, so their moment and levels are left out. Its PAW file is pslibrary's, regenerated with an added f projector that was set by agreement with VASP."], "values": {"sites": {"Sm": {"Vzz_1e21_V_per_m2": 0.0}, "Pd": {"Vzz_1e21_V_per_m2": null}, "S": {"Vzz_1e21_V_per_m2": -11.3, "asymmetry": 0.0, "Vzz_axis": "along ⟨111⟩", "isotope": "33S", "quadrupole_coupling_size_MHz": 19.0, "highest_NQR_line_MHz": 9.51}}}, "structure": {"cell": {"a": 6.706}, "sites": [["Sm", "2a", 0, 0, 0], ["Pd", "6c", 0.25, 0, 0.5], ["S", "8e", 0.25, 0.25, 0.25]], "relaxed_in": "r²SCAN", "starting_structure": "a calculated one from the Materials Project"}, "ground_state": {"method": "r²SCAN", "program": "our DFT code", "energy_above_hull_meV_per_atom": 0, "magnetic_order_without_4f_moments": "none"}, "notes_on_the_results": {"notes": ["In 10²¹ V/m², Vzz comes out as −0.66 (asymmetry 0.00) at Pd. That isn't given as a value, since it's what is left of large parts that cancel, on which our codes have disagreed.", "Among the atoms of S, Vzz lies along 4 different directions.", "By Löwdin's projections, S's p orbital along the axis of Vzz holds 1.67 electrons, and the two across it 1.46 each on average. These counts move charge from anions to cations, so they compare only between sites with like neighbours, and to about 0.03 electron. In our tests such counts followed large changes of a gradient, but not always those of about 10%."]}, "run_times": {"this_property": ["Our DFT code, r²SCAN single point with electric field gradients (16 atoms, 686 k-points): 11 s on 16 vCPUs (AMD EPYC).", "Our DFT code, r²SCAN single point with electric field gradients (16 atoms, 500 k-points): 22 s on 4 vCPUs (AMD EPYC).", "Our DFT code, r²SCAN single point (16 atoms, 500 k-points): 31 s on 4 vCPUs (AMD EPYC).", "Together these used 6.5 vCPU-minutes."]}}